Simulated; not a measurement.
{"defect": "interstitial B", "place": "1.4 Å into the amorphous SiO₂ from interface 2, strained Si₀.₇₅Ge₀.₂₅(001) under SiO₂", "stack": "SiO₂ on strained Si₀.₇₅Ge₀.₂₅(001)", "series": ["an interstitial at one place by the interface (at atom O205) in a stack of SiO₂ on strained Si₀.₇₅Ge₀.₂₅(001), by its element"], "model": "The clean cell has 208 atoms and is 10.9 × 10.9 Å in the plane. It repeats 18 Å of Si₀.₇₅Ge₀.₂₅ and 12 Å of amorphous SiO₂, with no vacuum. In the plane the Si₀.₇₅Ge₀.₂₅ has r²SCAN's lattice constant of Si (a = 5.444 Å). The alloy is ordered, but its atoms that bond to the film's anions are all Si, and so are those that bear H. Its band edges are those of a 16-atom cell of another order, which in r²SCAN lay within 0.06 eV (about 10% of the gap) of the mean of six random 64-atom ones. The film is one small, fully bonded network of about 2.2 g/cm³, which stands in for the glass. The channel's atoms with one, two and three bonds to O number 2, 5 and 2 at interface 1, and 2, 5 and 0 at interface 2. The cell has the bonds of a model of SiO₂ on Si(001). That is one of 48 networks that were annealed by switching bonds under a model of springs, with six H atoms on chosen sorts of site. The learned potential PET-MAD relaxed the lowest, and r²SCAN chose among eight for a low energy, a clean gap, a small field in the channel and a usual density. The cell was aged until 47 anneals and pushes with PET-MAD proposed nothing that r²SCAN put 0.01 eV lower. r²SCAN then relaxed its atoms and its period. A real interface has many local structures, and this is only one. The disorder of so small a cell leaves a built-in field of about 0.5 V/nm in the film, in HSE06, which shifts its levels with depth. The alloy's order has two planes of pure Si and two of half Ge in turn, which a trend with depth will follow. The three planes beside interface 2 have no Ge.", "method": "Plane-wave PAW DFT in our DFT code, with waves that fade out about a cutoff of 510 eV and end at 561, the one k-point (¼, ¼, ¼) and 0.01 eV of Gaussian smearing. The meta-GGA r²SCAN and the screened hybrid HSE06 each relaxed all the atoms, at a fixed lattice. The learned potential PET-MAD, which knows no charge, relaxed 122 starts near this site and proposed 32 forms. Rough neutral single points, and then the relaxed states' orbitals, suggested which charges could be stable with the Fermi level between about -1.6 and 2.5 eV on HSE06's scale below. No charge past ±4 was tried, nor past ±2 in a cell that differs from the clean one only by an O atom or an added H. r²SCAN relaxed the likeliest forms, and some that were built by rule, with the charge +3, +2, +1, 0, −1, −2 or −3. In each charge that it held, it also relaxed any new form among the lowest two that another learned potential found from those forms and 32 or more distortions. That search had two rounds, whose starts and forms are counted together, repeats included. The second had more and other distortions, and handed up to twice as many forms to r²SCAN. HSE06 relaxed the lowest of them and further starts, with the charge +1, 0 or −1. Each charge's lowest state was then solved again, in every functional, with a free spin and a search for lower electronic states. A charge counts only if it stays at the defect. Its periodic images are removed by this study's own solution of Komsa and Pasquarello's model, with a Gaussian charge and a fitted dipole between layers of calculated permittivity, lined up at the far atoms. As a check, HSE06 relaxed each state again in a cell of twice the area, without that search. A layer's band edges are calculated apart, in the same functional on a k-mesh, and lined up by the potential at its inner atoms. They are the bulk material's, and lack a thin layer's confinement, though a monolayer's are those of the lone sheet. A crystal's have r²SCAN's shift from spin–orbit coupling, which nothing else has, and a glass's lie in the tails of its bands. No energy has vibrations or temperature.", "known_errors": "Against 10 measured levels of dangling bonds at Si and SiC under SiO₂, HSE06 was 0.58 eV off on average (28% of the gap). That failed our check, as it did no better between like cases than predicting no change. On Si its +1/0 levels were on average 0.31 eV too low (28%), and its 0/−1 levels 0.13 eV too high (12%). On SiC those of a C adatom over a second-layer C, which may not be the measured centre, were 2.01 eV too high (62%). Against 46 measured levels of main-group defects in bulk crystals, placed in the middle of such stacks' channels, HSE06 gave a value for 43, and was 0.13 eV off on average (7% of the gap). That missed our marks, but beat predicting no change between like cases. Against 24 measured levels of transition metals placed likewise, HSE06 was 0.18 eV off on average (13% of the gap). That passed our check. Against 9 measured levels in insulators, which are less surely assigned, HSE06 gave a value for 7, and was 0.54 eV off on average (8% of the insulator's calculated gap), mostly too low. That missed our marks, but beat predicting no change between like cases. Against 36 measured valence offsets at insulators, HSE06 was 0.73 eV off on average (36% of their size), mostly too low. That missed our marks, but beat predicting no change between like cases. HSE06's isotropic hyperfine couplings were a median of 22% from 9 measured ones. That missed our marks, but beat predicting no change between like cases. A 4×4 k-mesh moved r²SCAN's formation energies of seven defects by up to 0.03 eV (about 1%) in a stack on Si that is 12 Å wide, and a Si vacancy's by 0.18 eV (about 5%) in one of 11 Å. The search for forms had one round unless the method says two, and it can miss a lower one, above all in a glass. After one round, a harder search put some charge over 0.1 eV lower in r²SCAN in 18 of 70 random defects, by 0.55 eV on average (19% of those formation energies) and up to 1.3. After two, a third round did so in 8 of 50 others, by 0.47 eV on average (23% of those formation energies) and up to 1.0. A state with fewer than two unpaired electrons had our DFT code's light search for lower electronic states, and its standard one lowered none of 180 such states. In 139 defects, VASP's r²SCAN levels on the same structures differed by 0.02 eV on average (0.8% of the first layer's HSE06 gap).", "notes": ["In HSE06 these atoms have left their sites in the clean stack, by up to 2.8 Å: in charge +1, 0 and −1, O205. The energies and levels of such a charge include that rearrangement.", "In HSE06's charge 0 and −1 the added atom has pushed one of the stack's own over 2 Å away. The place given is the added atom's, and the trap may lie several Å from it.", "The defect may have further levels in its own layer's wider gap, since a charge whose orbital lies in the bands of Si₀.₇₅Ge₀.₂₅ can't be kept on it here."], "conventions": "Edges, levels and orbitals count from each functional's own valence edge of Si₀.₇₅Ge₀.₂₅, where that layer comes nearest to the defect. A formation energy has the Fermi level there, and exchanges atoms with α-rhombohedral B. A solid element has its r²SCAN structure, a dense k-mesh, and no spin unless it's Cr, Mn, Fe, Co or Ni. Atoms keep their numbers in the clean stack. The near atoms' places count from the defect's centre, with z across the layers. Each is at its periodic image nearest that, so a bond may cross the cell's edge. An IAO charge is an atom's charge in our DFT code's intrinsic atomic orbitals. A distortion includes any shift of whole layers against each other, which so small a cell can exaggerate.", "band_edges_eV": {"HSE06": {"Si₀.₇₅Ge₀.₂₅": {"valence": 0.0, "conduction": 0.91}, "amorphous SiO₂": {"valence": -4.3, "conduction": 3.17}}, "HISS": {"Si₀.₇₅Ge₀.₂₅": {"valence": 0.0, "conduction": 1.17}, "amorphous SiO₂": {"valence": -4.82, "conduction": 3.72}}, "TASK": {"Si₀.₇₅Ge₀.₂₅": {"valence": 0.0, "conduction": 0.84}, "amorphous SiO₂": {"valence": -4.05, "conduction": 4.45}}, "r²SCAN": {"Si₀.₇₅Ge₀.₂₅": {"valence": 0.0, "conduction": 0.57}, "amorphous SiO₂": {"valence": -3.69, "conduction": 2.68}}, "G₀W₀ from HSE06, in the bulk crystal, on HSE06's scale, with no like correction to the defect's levels": {"known_error": "G₀W₀'s edges aren't shown to be better than the hybrids'. It has no vertex terms or vibrations, its gap of Si is 1.41 eV, or 26% over the 1.12 measured at room temperature, and a start from r²SCAN made seven crystals' gaps 6 to 15% narrower.", "Si₀.₇₅Ge₀.₂₅": {"valence": -0.55, "conduction": 0.63}}}, "lowest held charges as the Fermi level rises through the gap of Si₀.₇₅Ge₀.₂₅": {"HSE06": ["+1", "0", "−1"], "HISS": ["+1", "0", "−1"], "TASK": ["+1", "−1"], "r²SCAN": ["+1", "0", "−1"]}, "charge_transition_levels": [{"charges": "+1/0", "eV": {"HSE06": 0.46, "HISS": 0.62, "TASK": 0.42, "r²SCAN": 0.2}, "against Si₀.₇₅Ge₀.₂₅": {"in the gap": ["HSE06", "HISS", "TASK", "r²SCAN"]}, "in_HSE06": {"both_charges_can_be_the_lowest": true, "mass_weighted_distortion_angstrom_root_u": 15.2, "note": "The two charges differ in their bonds, so the distortion and any relaxation energy include that rebonding, which may have a barrier.", "from the edges of Si₀.₇₅Ge₀.₂₅, eV": {"over_valence": 0.46, "under_conduction": 0.45}, "from the edges of amorphous SiO₂, eV": {"over_valence": 4.77, "under_conduction": 2.71}, "eV in a cell of twice the area": 0.35}}, {"charges": "0/−1", "eV": {"HSE06": 0.55, "HISS": 0.88, "TASK": 0.41, "r²SCAN": 0.33}, "against Si₀.₇₅Ge₀.₂₅": {"in the gap": ["HSE06", "HISS", "TASK", "r²SCAN"]}, "in_HSE06": {"both_charges_can_be_the_lowest": true, "mass_weighted_distortion_angstrom_root_u": 2.8, "from the edges of Si₀.₇₅Ge₀.₂₅, eV": {"over_valence": 0.55, "under_conduction": 0.37}, "from the edges of amorphous SiO₂, eV": {"over_valence": 4.85, "under_conduction": 2.62}, "at the fixed atoms of charge 0": {"vertical_level_eV": 0.89, "relaxation_energy_eV": 0.34}, "at the fixed atoms of charge −1": {"vertical_level_eV": 0.15, "relaxation_energy_eV": 0.4}, "eV in a cell of twice the area": 0.59}}], "U = E(q+1) + E(q−1) − 2E(q), in eV, by q": {"0": {"HSE06": 0.09, "HISS": 0.25, "TASK": -0.01, "r²SCAN": 0.13}}, "charge_states": [{"charge": "+1", "formation_energy_eV": {"HSE06": 2.4, "HISS": 2.32, "r²SCAN": 2.56}, "in_HSE06": {"net_spin_moment_mu_B": 0, "atoms": [{"atom": "B209", "bonds_angstrom": {"O205": 1.299, "O151": 1.569, "Si3": 2.062}, "bond_angles_degrees": [110.2, 123.6, 126.1], "iao_charge": 0.33}, {"atom": "Si3", "bonds_angstrom": {"O160": 1.64, "B209": 2.062, "Si11": 2.39, "Si12": 2.46}, "bond_angles_degrees": [98.4, 102.5, 103.2, 114.0, 118.2, 120.8], "iao_charge": 0.63, "iao_charge_in_the_clean_stack": 1.08}, {"atom": "O205", "bonds_angstrom": {"B209": 1.299, "Si4": 1.692}, "bond_angles_degrees": [144.0], "iao_charge": -0.59, "iao_charge_in_the_clean_stack": -0.88}], "new_bonds_angstrom": {"Si3–B209": 2.06, "O151–B209": 1.57, "O205–B209": 1.3}, "broken_bonds_angstrom": {"Si3–O205": 2.99}, "largest_move_of_a_host_atom_angstrom": {"within 5 Å": 1.33, "beyond": 0.73}, "included_correction_for_periodic_images_eV": 0.11, "near_atoms_angstrom": {"B209": [0.4, 0.34, 0.41], "O151": [0.31, 0.28, -1.15], "O205": [1.31, 1.19, 0.78], "Si3": [-0.77, -0.73, 1.74], "O160": [-1.87, -1.3, 0.67], "Si112": [-0.74, 1.43, -2.05], "Si130": [1.71, -0.34, -2.03], "O199": [-1.77, 1.99, -0.97], "O167": [2.56, -1.13, -0.93], "Si139": [-2.42, -2.54, -0.17], "Si4": [2.06, 1.9, 2.13], "H113": [0.19, 2.46, -2.51], "O207": [-1.24, -3.15, -1.09], "O164": [1.13, -1.37, -3.1], "O195": [-1.36, 0.61, -3.26], "O143": [2.45, 0.94, -2.65], "Si12": [0.5, -2.27, 3.18], "Si11": [-2.12, 0.48, 3.29], "O161": [3.06, 2.86, 1.29]}}, "change of HSE06's formation energy in a cell of twice the area, eV": 0.02, "higher_forms_without_the_electronic_search": {"HSE06": [{"eV_higher": 0.13, "net_spin_moment_mu_B": 0, "new_bonds_angstrom": {"Si3–B209": 1.95, "O205–B209": 1.23}, "broken_bonds_angstrom": {"Si3–O205": 3.15}}], "r²SCAN": [{"eV_higher": 0.12, "net_spin_moment_mu_B": 0, "new_bonds_angstrom": {"Si3–B209": 1.94, "O205–B209": 1.24}, "broken_bonds_angstrom": {"Si3–O205": 3.14}}, {"eV_higher": 0.56, "net_spin_moment_mu_B": 0, "new_bonds_angstrom": {"Si3–B209": 2.1, "Si112–O205": 1.65, "O151–B209": 1.35, "O205–B209": 1.35}, "broken_bonds_angstrom": {"Si3–O205": 2.82, "Si4–O205": 4.5, "Si112–O151": 3.2}}, {"eV_higher": 0.69, "net_spin_moment_mu_B": 0, "new_bonds_angstrom": {"Si3–B209": 1.96, "O160–B209": 1.39, "O205–B209": 1.37}, "broken_bonds_angstrom": {"Si3–O160": 2.79, "Si3–O205": 2.87}}, {"eV_higher": 0.79, "net_spin_moment_mu_B": 0, "new_bonds_angstrom": {"Si3–B209": 2.08, "O167–B209": 1.68, "O205–B209": 1.29}, "broken_bonds_angstrom": {"Si3–O205": 2.96}}, {"eV_higher": 0.86, "net_spin_moment_mu_B": 0, "new_bonds_angstrom": {"Si3–Si139": 2.36, "Si3–B209": 2.04, "Si11–O160": 1.64, "O151–B209": 1.54, "O205–B209": 1.31}, "broken_bonds_angstrom": {"Si3–Si11": 3.21, "Si3–O205": 2.93, "Si139–O160": 3.29}}, {"eV_higher": 0.94, "net_spin_moment_mu_B": 0, "new_bonds_angstrom": {"Si1–B209": 2.0, "Si4–B209": 1.99, "Si10–B209": 1.9}, "broken_bonds_angstrom": {"Si1–Si10": 2.93, "Si4–Si10": 3.15}}, {"eV_higher": 1.87, "net_spin_moment_mu_B": 0, "new_bonds_angstrom": {"Si10–B209": 2.21, "Si11–B209": 2.19, "O205–B209": 1.42}}]}}, {"charge": "0", "formation_energy_eV": {"HSE06": 2.86, "HISS": 2.94, "r²SCAN": 2.76}, "in_HSE06": {"net_spin_moment_mu_B": 1, "atoms": [{"atom": "B209", "bonds_angstrom": {"O151": 1.348, "O205": 1.351, "Si3": 2.07}, "bond_angles_degrees": [109.7, 119.8, 129.5], "iao_charge": 0.33}, {"atom": "Si4", "bonds_angstrom": {"O161": 1.638, "Si10": 2.336, "Si15": 2.342}, "bond_angles_degrees": [112.9, 115.9, 116.6], "iao_charge": 0.55, "iao_charge_in_the_clean_stack": 1.08}, {"atom": "Si3", "bonds_angstrom": {"O160": 1.667, "B209": 2.07, "Si11": 2.385, "Si12": 2.404}, "bond_angles_degrees": [93.8, 96.9, 106.8, 107.5, 121.9, 123.6], "iao_charge": 0.61, "iao_charge_in_the_clean_stack": 1.08}, {"atom": "O205", "bonds_angstrom": {"B209": 1.351, "Si112": 1.64}, "bond_angles_degrees": [133.9], "iao_charge": -0.68, "iao_charge_in_the_clean_stack": -0.88}, {"atom": "Si112", "bonds_angstrom": {"H113": 1.466, "O195": 1.605, "O199": 1.61, "O205": 1.64}, "bond_angles_degrees": [102.1, 108.8, 110.9, 111.2, 111.2, 112.6], "iao_charge": 1.58, "iao_charge_in_the_clean_stack": 1.59}, {"atom": "O151", "bonds_angstrom": {"B209": 1.348, "Si130": 1.619}, "bond_angles_degrees": [150.1], "iao_charge": -0.68, "iao_charge_in_the_clean_stack": -0.92}], "new_bonds_angstrom": {"Si3–B209": 2.07, "Si112–O205": 1.64, "O151–B209": 1.35, "O205–B209": 1.35}, "broken_bonds_angstrom": {"Si3–O205": 2.83, "Si4–O205": 4.2, "Si112–O151": 3.21}, "largest_move_of_a_host_atom_angstrom": {"within 5 Å": 2.76, "beyond": 0.52}, "hirshfeld_spins": {"Si4": 0.47}, "hyperfine_couplings_MHz": [{"atom": "Si4", "isotope": "Si-29", "isotropic": -298.3, "principal_values": [-416.9, -240.2, -237.8]}, {"atom": "Si3", "isotope": "Si-29", "isotropic": -48.4, "principal_values": [-53.1, -47.8, -44.3]}, {"atom": "O161", "isotope": "O-17", "isotropic": -25.0, "principal_values": [-38.3, -18.8, -17.9]}, {"atom": "Si10", "isotope": "Si-29", "isotropic": -25.2, "principal_values": [-33.9, -22.0, -19.7]}], "localised_orbitals": [{"eV": 0.96, "spin": "down", "filling": 0.0, "share_on_the_near_atoms": 0.48, "largest_shares": {"Si4": 0.3, "Si3": 0.07, "Si10": 0.06, "Si15": 0.05}}], "included_correction_for_periodic_images_eV": 0.0, "near_atoms_angstrom": {"B209": [0.0, 0.0, 0.0], "O151": [1.19, -0.16, -0.61], "O205": [-1.04, 0.53, -0.68], "Si3": [-0.67, -0.76, 1.8], "O160": [-1.89, -1.66, 1.1], "Si112": [-1.15, 1.56, -1.96], "Si130": [2.06, -0.46, -1.94], "H113": [0.1, 2.29, -2.15], "Si4": [1.82, 1.71, 2.17], "O161": [2.32, 2.28, 0.72], "O164": [1.23, -1.4, -2.98], "Si139": [-2.36, -2.63, -0.07], "O207": [-1.13, -3.27, -0.9], "O195": [-1.5, 0.77, -3.31], "O199": [-2.34, 2.55, -1.49], "O167": [3.29, -1.31, -1.35], "O143": [2.58, 0.9, -2.67], "Si11": [-2.07, 0.5, 3.27], "Si12": [0.62, -2.25, 3.18], "Si10": [0.53, 3.25, 3.37], "Si15": [3.4, 0.49, 3.4]}}, "change of HSE06's formation energy in a cell of twice the area, eV": -0.09, "higher_forms_without_the_electronic_search": {"r²SCAN": [{"eV_higher": 0.29, "net_spin_moment_mu_B": 1, "new_bonds_angstrom": {"Si3–B209": 1.92, "O205–B209": 1.29}, "broken_bonds_angstrom": {"Si3–O205": 3.1}}, {"eV_higher": 0.41, "net_spin_moment_mu_B": 1, "new_bonds_angstrom": {"Si3–B209": 1.95, "O160–B209": 1.39, "O205–B209": 1.38}, "broken_bonds_angstrom": {"Si3–O160": 2.85, "Si3–O205": 2.83}}, {"eV_higher": 0.6, "net_spin_moment_mu_B": 1, "new_bonds_angstrom": {"Si3–B209": 2.02, "Si4–B209": 2.09, "O205–B209": 1.26}, "broken_bonds_angstrom": {"Si3–O205": 3.08, "Si4–O205": 2.4}}, {"eV_higher": 0.68, "net_spin_moment_mu_B": 1, "new_bonds_angstrom": {"Si3–B209": 1.96, "Si8–B209": 1.96, "Si11–B209": 1.88}, "broken_bonds_angstrom": {"Si3–Si11": 2.95, "Si8–Si11": 3.08}}, {"eV_higher": 2.15, "net_spin_moment_mu_B": 1, "new_bonds_angstrom": {"Si10–B209": 2.17, "Si11–B209": 2.14, "O205–B209": 1.47}}]}}, {"charge": "−1", "formation_energy_eV": {"HSE06": 3.41, "HISS": 3.81, "r²SCAN": 3.08}, "in_HSE06": {"net_spin_moment_mu_B": 0, "atoms": [{"atom": "B209", "bonds_angstrom": {"O151": 1.356, "O205": 1.36, "Si3": 2.019}, "bond_angles_degrees": [112.0, 118.2, 129.6], "iao_charge": 0.29}, {"atom": "Si3", "bonds_angstrom": {"O160": 1.71, "B209": 2.019, "Si11": 2.392, "Si12": 2.398}, "bond_angles_degrees": [93.2, 95.7, 103.5, 105.7, 123.7, 125.5], "iao_charge": 0.58, "iao_charge_in_the_clean_stack": 1.08}, {"atom": "O205", "bonds_angstrom": {"B209": 1.36, "Si112": 1.626}, "bond_angles_degrees": [135.2], "iao_charge": -0.69, "iao_charge_in_the_clean_stack": -0.88}, {"atom": "Si4", "bonds_angstrom": {"O161": 1.686, "Si10": 2.365, "Si15": 2.377}, "bond_angles_degrees": [106.8, 107.3, 108.5], "iao_charge": 0.32, "iao_charge_in_the_clean_stack": 1.08}, {"atom": "Si112", "bonds_angstrom": {"H113": 1.466, "O199": 1.61, "O195": 1.612, "O205": 1.626}, "bond_angles_degrees": [102.7, 108.0, 110.6, 111.2, 112.1, 112.2], "iao_charge": 1.58, "iao_charge_in_the_clean_stack": 1.59}, {"atom": "O151", "bonds_angstrom": {"B209": 1.356, "Si130": 1.602}, "bond_angles_degrees": [153.0], "iao_charge": -0.68, "iao_charge_in_the_clean_stack": -0.92}], "new_bonds_angstrom": {"Si3–B209": 2.02, "Si112–O205": 1.63, "O151–B209": 1.36, "O205–B209": 1.36}, "broken_bonds_angstrom": {"Si3–O205": 2.83, "Si4–O205": 3.93, "Si112–O151": 3.2}, "largest_move_of_a_host_atom_angstrom": {"within 5 Å": 2.79, "beyond": 0.53}, "included_correction_for_periodic_images_eV": 0.02, "near_atoms_angstrom": {"B209": [-0.02, -0.05, -0.04], "O151": [1.17, -0.21, -0.67], "O205": [-1.04, 0.53, -0.72], "Si3": [-0.61, -0.72, 1.78], "Si112": [-1.15, 1.58, -1.96], "O160": [-1.88, -1.7, 1.19], "Si130": [2.06, -0.48, -1.97], "Si4": [1.58, 1.46, 2.07], "H113": [0.09, 2.33, -2.17], "O161": [2.24, 2.18, 0.69], "Si139": [-2.35, -2.63, -0.01], "O207": [-1.12, -3.26, -0.86], "O164": [1.26, -1.39, -3.04], "O195": [-1.51, 0.81, -3.33], "O199": [-2.34, 2.56, -1.48], "O167": [3.29, -1.34, -1.39], "O143": [2.61, 0.88, -2.69], "Si11": [-2.05, 0.5, 3.24], "Si12": [0.65, -2.2, 3.18], "Si10": [0.59, 3.2, 3.33], "Si15": [3.35, 0.56, 3.37]}}, "change of HSE06's formation energy in a cell of twice the area, eV": -0.05, "higher_forms_without_the_electronic_search": {"HSE06": [{"eV_higher": 0.08, "net_spin_moment_mu_B": 0, "new_bonds_angstrom": {"Si3–B209": 2.08, "Si4–B209": 2.21, "Si112–O205": 1.61, "O151–B209": 1.43, "O205–B209": 1.43}, "broken_bonds_angstrom": {"Si3–O205": 2.85, "Si4–O205": 3.12, "Si112–O151": 3.32}}], "r²SCAN": [{"eV_higher": 0.04, "net_spin_moment_mu_B": 0, "new_bonds_angstrom": {"Si3–B209": 2.07, "Si4–B209": 2.22, "Si112–O205": 1.62, "O151–B209": 1.43, "O205–B209": 1.44}, "broken_bonds_angstrom": {"Si3–O205": 2.83, "Si4–O205": 3.12, "Si112–O151": 3.27}}, {"eV_higher": 0.28, "net_spin_moment_mu_B": 0, "new_bonds_angstrom": {"Si3–B209": 2.04, "Si4–B209": 2.02, "Si112–O205": 1.87, "O205–B209": 1.31}, "broken_bonds_angstrom": {"Si3–O205": 2.99, "Si4–O205": 2.78}}, {"eV_higher": 0.53, "net_spin_moment_mu_B": 0, "new_bonds_angstrom": {"Si3–B209": 1.96, "O160–B209": 1.4, "O205–B209": 1.38}, "broken_bonds_angstrom": {"Si3–O160": 2.97, "Si3–O205": 2.76}}, {"eV_higher": 0.66, "net_spin_moment_mu_B": 0, "new_bonds_angstrom": {"Si3–B209": 1.91, "Si12–B209": 2.1, "O205–B209": 1.36}, "broken_bonds_angstrom": {"Si3–Si12": 2.89, "Si3–O205": 3.08}}, {"eV_higher": 0.75, "net_spin_moment_mu_B": 0, "new_bonds_angstrom": {"Si3–B209": 1.92, "O205–B209": 1.34}, "broken_bonds_angstrom": {"Si3–O205": 3.1}}, {"eV_higher": 0.8, "net_spin_moment_mu_B": 0, "new_bonds_angstrom": {"Si3–B209": 1.93, "Si19–B209": 2.21, "O205–B209": 1.35}, "broken_bonds_angstrom": {"Si3–O205": 2.92, "Si19–Ge25": 2.83}}, {"eV_higher": 1.02, "net_spin_moment_mu_B": 0, "new_bonds_angstrom": {"Si3–B209": 1.95, "Si8–B209": 1.95, "Si11–B209": 1.87}, "broken_bonds_angstrom": {"Si3–Si11": 2.86, "Si8–Si11": 3.1}}, {"eV_higher": 1.24, "net_spin_moment_mu_B": 0, "new_bonds_angstrom": {"Si1–B209": 1.95, "Si4–B209": 1.94, "Si10–B209": 1.88}, "broken_bonds_angstrom": {"Si1–Si10": 2.98, "Si4–Si10": 2.94}}]}}], "charges_tried_and_not_held": {"r²SCAN": {"+3": "a hole lay in the stack's own filled states, wholly or in part", "+2": "a hole lay in the stack's own filled states, wholly or in part", "−2": "an electron lay in the stack's own empty states, wholly or in part", "−3": "an electron lay in the stack's own empty states, wholly or in part"}}, "agreement_of_the_functionals": {"formation_energies_of_one_sign": "3 of 3"}, "run_times": ["r²SCAN relaxation in our DFT code (208 atoms): 37 s on 16 vCPUs (AMD EPYC).", "search of the defect's forms with the learned potential PET-MAD, 2 runs (209 atoms): 642 to 666 s each on 16 vCPUs (AMD EPYC).", "r²SCAN single point with a search for lower states in our DFT code (208 atoms): 97 s on 16 vCPUs (AMD EPYC).", "r²SCAN rough single points on the proposed forms in our DFT code, 8 runs (209 atoms): 86 to 174 s each on 16 vCPUs (AMD EPYC 9755, Intel Xeon 6975P-C).", "r²SCAN relaxation in our DFT code, 44 runs (208 to 209 atoms): 11 to 27 s each on one H100.", "relaxations with a learned potential, and not DFT, 6 runs (209 atoms): 7 to 20 s each on one shared H100.", "r²SCAN single point with a search for lower states in our DFT code, 5 runs (209 atoms): 11 to 15 s each on one H100.", "HSE06 relaxation in our DFT code (208 atoms): 221 s on 16 vCPUs (AMD EPYC).", "HSE06 single point with a search for lower states in our DFT code, 6 runs (208 to 209 atoms): 29 to 34 s each on one H100.", "HSE06 relaxation in our DFT code, 8 runs (209 to 417 atoms): 14 to 68 s each on one H100.", "HISS single point with a search for lower states in our DFT code, 3 runs (209 atoms): 44 to 45 s each on one H100.", "HISS single point with a search for lower states in our DFT code (208 atoms): 58 s on one H200.", "TASK single point with a search for lower states in our DFT code, 3 runs (209 atoms): 11 to 13 s each on one H100.", "TASK single point with a search for lower states in our DFT code (208 atoms): 91 s on 16 vCPUs (AMD EPYC).", "HSE06 relaxation in our DFT code (416 atoms): 40 s on one H200."]}